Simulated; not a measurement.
{"formula": "Ca4TbO(BO3)3", "space_group": "Cm", "property": "relaxed structure and formation energy", "method": {"name": "r²SCAN", "program": "our DFT code", "known_error": "On compounds of trivalent lanthanides with 4f in the core in our tests, it missed measured volumes by 1.5% and five formation enthalpies by 0.1 eV per atom on average. Its competing phases and elements may have used any of our builds. Put on one zero, their energies agreed within 0.13 meV per atom in nine of ten, but about one magnetic run in fifty ended in another state."}, "notes": ["A learned potential took the relaxation's first steps, and DFT finished it. No distortion of lower symmetry was looked for, except any that an order of spins or orbitals brings, so the crystal may be unstable against one.", "The hull is built from a list of measured and predicted phases of these elements, in the same method. Most of those were relaxed by a learned potential and then loosely by DFT, which in a few left the potential's cell as it was.", "A label such as Ca1 counts that element's sites, in the structure's order.", "Our list of phases has no other structure of this formula, so none was compared.", "Tb is calculated as trivalent, with its 4f electrons held in the core, so their moment and levels are left out. Its PAW file is pslibrary's, regenerated with an added f projector that was set by agreement with VASP.", "Holding 4f in the core leaves false steps in formation energy from one lanthanide to the next. In our tests against measurement, and relative to La₂O₃, the sesquioxides in plain r²SCAN are bound too weakly by 0.4 eV for each Pr, 0.25 for Nd and 0.1 for Sm, and too strongly by up to 0.1 for Tb to Er and 0.2 for Tm. Gd's and Lu's, with 4f in the valence, are 0.15 and 0.2 too weak on that scale. The steps are smaller in alloys. The energy above the hull mostly cancels these steps. A frozen 4f shell overstates the lanthanides' contraction. In our r²SCAN tests against measured cells, insulators' volumes were typically 2% too large with Pr or Nd and 1 to 2% too small with Dy to Tm, against 0.5% too large with Y, La or Lu. Tb's filled 4f level can really lie above the anions' bands, and narrow the gap greatly. Tb₂O₃'s measured optical gap is 3.8 eV (quoted by Gillen et al., arXiv:1208.0503), while in our test HSE06 gave 5.1 with Tb's 4f shell frozen.", "The gap in r²SCAN is usually too narrow, unless a real 4f level lies inside it."], "structure": {"cell": {"a": 8.064, "b": 15.968, "c": 3.536, "beta": 101.28}, "sites": [["Ca", "4b", 0, 0.1122, 0], ["Ca", "4b", 0.1215, 0.3171, 0.3268], ["Tb", "2a", 0.3605, 0, 0.6739], ["B", "2a", 0.7324, 0, 0.3723], ["B", "4b", 0.309, 0.1938, 0.7545], ["O", "2a", 0.1879, 0, 0.0945], ["O", "2a", 0.5581, 0, 0.2757], ["O", "4b", 0.1508, 0.1722, 0.5574], ["O", "4b", 0.3188, 0.4252, 0.4205], ["O", "4b", 0.3298, 0.2683, 0.9521], ["O", "4b", 0.4458, 0.1414, 0.75]], "relaxed_in": "r²SCAN", "before_relaxation": {"source": "a calculated one from the Open Quantum Materials Database", "space_group": "Cm", "cell": {"a": 8.058, "b": 15.927, "c": 3.519, "beta": 101.04}, "sites": [["Ca", "4b", 0, 0.1123, 0], ["Ca", "4b", 0.1212, 0.3185, 0.3273], ["Tb", "2a", 0.3603, 0, 0.6743], ["B", "2a", 0.7338, 0, 0.3741], ["B", "4b", 0.3067, 0.1948, 0.7534], ["O", "2a", 0.1876, 0, 0.0967], ["O", "2a", 0.5584, 0, 0.2759], ["O", "4b", 0.1481, 0.1734, 0.5543], ["O", "4b", 0.3204, 0.4248, 0.4229], ["O", "4b", 0.3269, 0.2698, 0.9516], ["O", "4b", 0.4438, 0.1416, 0.7501]]}}, "values": {"formation_energy_eV_per_atom": -3.237, "energy_above_hull_meV_per_atom": 2, "band_gap_eV": 5.11, "gap_is_direct": true, "least_direct_gap_eV": 5.11, "density_g_per_cm3": 3.8, "volume_Å3_per_atom": 12.41, "magnetic_order_without_4f_moments": "none", "dimensions_of_bonding": 3, "is_polar": true, "nearest_neighbours_Å": {"B–O": 1.37, "Tb–O": 2.23, "Ca–O": 2.31}, "neighbours": {"Ca1": "6 O at 2.31 to 2.36 Å [CaO₆ octahedron, angles 80 to 102°]", "Ca2": "7 O at 2.33 to 2.82 Å [1 more O at 2.96 Å]", "Tb": "6 O at 2.23 to 2.40 Å [TbO₆ octahedron, angles 77 to 105°; 2 more O at 3.21 Å]", "B1 and B2": "3 O at 1.37 to 1.39 Å", "O1": "2 Tb at 2.23 and 2.24 Å and 2 Ca at 2.33 Å", "O2": "1 B at 1.38 Å and 2 Tb at 2.32 and 2.40 Å", "O3 and O4": "1 B at 1.37 to 1.38 Å and 3 Ca at 2.31 to 2.45 Å", "O5": "1 B at 1.37 Å and 4 Ca at 2.34 to 2.82 Å", "O6": "1 B at 1.39 Å, 2 Ca at 2.34 and 2.35 Å and 1 Tb at 2.36 Å"}, "shortest_distances_of_other_pairs_Å": {"Ca–B": 2.75, "Ca–Ca": 3.54, "Tb–Tb": 3.54, "Ca–Tb": 3.78}, "lowest_mixture_of_other_formulas": [{"formula": "Ca3(BO3)2", "space_group": "R-3c", "share_of_atoms": 0.611, "formation_energy_eV_per_atom": -3.146, "structure_is_from": "the Materials Project"}, {"formula": "CaTbO(BO3)", "space_group": "Pnma", "share_of_atoms": 0.389, "formation_energy_eV_per_atom": -3.383, "structure_is_by_analogy": true}], "energy_above_that_mixture_meV_per_atom": 2}, "notes_on_the_results": {"notes": ["Through its 6 O, Ca1 shares edges with 5 Ca, and corners with 2 Ca (Ca–O–Ca 101 to 125°), 2 Tb and 5 B. Through its 7 O, Ca2 shares edges with 5 Ca and 2 B, and corners with 5 Ca, 2 Tb and 3 B. Through its 6 O, Tb shares edges with 2 Tb, and corners with 8 Ca and 4 B. Through its 3 O, B1 shares corners with 6 Ca and 2 Tb. Through its 3 O, B2 shares edges with 2 Ca, and corners with 5 Ca and 1 Tb.", "The formation energy is relative to fcc Ca, hcp Tb (taken without spin, though weak 5d moments would lower that metal by about 20 meV per atom in r²SCAN with 4f frozen), α-rhombohedral B and O₂ molecules.", "The relaxed crystal is itself among the listed phases, one built by analogy with a form of Ca₄YB₃O₁₀.", "No moments survive from a start with parallel spins.", "The band gap is direct, at Γ."]}, "run_times": {"relaxation_and_ground_state": ["The learned potential PET-OMat, first guess at the structure, which DFT may not use (18 atoms): 10 s on 4 vCPUs (AMD EPYC).", "Our DFT code, r²SCAN single point (18 atoms, 48 k-points, spin-polarised): 49 s on 4 vCPUs (Intel Xeon).", "Our DFT code, r²SCAN single point (18 atoms, 192 k-points): 15 s on 16 vCPUs (AMD EPYC).", "Our DFT code, r²SCAN relaxation (18 atoms, 48 k-points, 6 steps): 11 s on 16 vCPUs (AMD EPYC).", "Our DFT code, r²SCAN single point with band energies (18 atoms, 48 k-points, bands at 94 k-points): 19 s on 16 vCPUs (AMD EPYC).", "Our DFT code, r²SCAN single point with band energies (18 atoms, 48 k-points, bands at 5 k-points): 20 s on 4 vCPUs (AMD EPYC).", "Together these used 17 vCPU-minutes."]}}